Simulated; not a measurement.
{"material": "amorphous C₇₆H₁₃Si₁₁ at 2.675 g/cm³", "nominal_atomic_percent": {"C": 76.0, "H": 13.0, "Si": 11.0}, "how_its_cells_were_made": "Learned potentials (NEPs) cooled 6 melts of about 108 atoms (starting temperature 4000 K) at 35 to 140 K/ps, at the stated density. Of several coolings of each, the amorphous one of lowest energy was annealed by the learned potential PET-MAD. The amorphous ones were 3 from NEP89. VASP, in r²SCAN+rVV10 without spin, then relaxed each glass's atoms at 0 K. Springs hindered gas molecules from forming while it was hot. The density is an input. So fast a quench leaves far more dangling bonds than a real film has, and the composition may really crystallise or unmix.", "cell": "Number 1 of 3. One cell's values scatter about the glass's.", "atoms_in_the_cell": {"C": 82, "H": 14, "Si": 12}, "structure": {"method": "A learned potential's quench, last relaxed in r²SCAN+rVV10 by our DFT code.", "cubic_cell_side_angstrom": 9.395, "positions_angstrom": {"C": [[8.62, 5.51, 1.42], [6.23, 0.3, 6.85], [2.15, 6.65, 7.43], [7.41, 9.16, 7.65], [1.37, 6.07, 0.33], [7.66, 2.18, 8.29], [8.64, 3.4, 8.36], [0.45, 6.32, 5.38], [1.26, 2.73, 3.98], [5.79, 1.61, 6.94], [8.08, 7.95, 1.08], [7.12, 4.53, 6.04], [4.91, 6.88, 3.95], [7.76, 7.14, 9.27], [8.07, 4.86, 8.35], [3.91, 2.32, 2.22], [7.76, 0.74, 8.81], [4.81, 9.35, 2.39], [2.17, 4.16, 5.79], [7.09, 6.77, 7.03], [4.91, 1.24, 1.9], [3.07, 1.03, 6.49], [4.01, 6.53, 1.66], [8.09, 5.76, 0.03], [4.34, 3.8, 6.34], [8.99, 7.53, 5.09], [5.42, 6.19, 5.25], [6.23, 4.95, 5.06], [0.26, 5.08, 4.63], [0.5, 2.51, 2.62], [2.7, 2.16, 7.38], [0.21, 8.29, 3.81], [1.23, 2.22, 7.74], [3.71, 6.62, 7.32], [4.0, 8.11, 4.24], [0.31, 1.84, 6.73], [3.55, 8.75, 2.9], [5.07, 2.32, 5.79], [3.01, 3.42, 6.6], [6.04, 7.37, 3.06], [4.23, 5.86, 3.05], [8.47, 2.64, 7.08], [5.02, 3.77, 0.64], [2.74, 2.25, 1.12], [4.61, 3.61, 1.97], [1.08, 3.9, 4.92], [5.37, 2.51, 9.32], [3.3, 7.81, 1.7], [2.94, 5.4, 3.77], [2.58, 9.21, 6.71], [7.39, 6.97, 3.34], [1.63, 5.71, 8.45], [5.74, 4.05, 4.1], [0.45, 7.3, 2.74], [4.39, 7.1, 8.62], [4.73, 9.18, 5.06], [6.22, 2.52, 8.07], [7.37, 2.32, 5.04], [0.78, 5.14, 1.36], [4.19, 5.53, 6.12], [7.1, 9.0, 1.57], [1.35, 9.16, 4.24], [0.64, 2.97, 8.78], [7.38, 7.68, 8.03], [6.62, 0.41, 0.4], [4.02, 1.25, 5.33], [4.47, 6.14, 0.4], [5.04, 4.96, 9.37], [5.77, 8.76, 5.84], [7.45, 5.39, 7.15], [2.84, 5.46, 5.35], [2.33, 0.27, 3.15], [5.76, 1.49, 0.86], [6.0, 2.61, 4.49], [5.92, 8.5, 2.31], [8.46, 6.92, 2.19], [7.61, 7.19, 4.67], [4.99, 4.5, 3.02], [7.72, 3.23, 5.98], [8.07, 1.06, 4.84], [1.82, 6.49, 5.91], [6.44, 7.28, 5.75]], "H": [[5.4, 4.96, 8.35], [6.13, 3.52, 7.66], [8.8, 8.92, 3.45], [5.75, 1.9, 3.71], [3.95, 7.48, 6.7], [7.57, 0.47, 4.08], [1.49, 4.68, 8.16], [2.91, 4.33, 3.55], [8.06, 4.71, 1.93], [5.42, 7.3, 8.36], [8.81, 2.5, 2.73], [5.92, 9.14, 9.26], [8.67, 4.9, 4.21], [7.65, 0.31, 2.22]], "Si": [[3.0, 1.88, 3.8], [3.55, 8.67, 9.3], [1.58, 8.44, 8.03], [1.25, 5.72, 3.1], [3.62, 1.68, 9.0], [8.8, 9.18, 6.38], [1.48, 7.71, 1.21], [9.38, 9.27, 0.26], [1.24, 3.39, 1.07], [0.5, 1.36, 4.96], [2.47, 8.13, 5.29], [1.35, 1.04, 1.76]]}}, "density": {"method": "It's an input.", "g_per_cm3": 2.68}, "pressure": {"method": "The static pressure at that density, in r²SCAN+rVV10 by our DFT code.", "known_error": "It was within 1.5 GPa of VASP's in 19 films. It depends on the quench, and isn't a prediction of a deposited film's stress.", "gpa": 4.1}, "thermal_conductivity": {"method": "Calculated by the harmonic theory of Allen and Feldman, in r²SCAN+rVV10 without spin, by our plane-wave PAW DFT code. That relaxed the cell's atoms again at its volume, to 0.003 eV/Å, and found its force constants by perturbation theory, at 500 eV and the k-point (¼, ¼, ¼). They were interpolated to 4×4×4 wavevectors. The long-ranged forces of the Born charges are left out in this cell, where the filled and empty levels at that k-point, which may be a defect's, lie within 0.5 eV, and the levels there are smeared by 0.05 eV. A mode's diffusivity sums its couplings to the others by the heat flux, and we gave that sum's delta function a Gaussian's standard deviation of 2.5 meV, which is four spacings of the lower half of the modes. The modes have Bose–Einstein statistics, and the structure is frozen at every temperature. Anharmonicity, the long free paths of sound waves, any electrons' heat and a film's interfaces are left out.", "known_error": "It failed its check, and can read far too low. For 17 films of silicon nitride, silicon and carbon at room temperature, it gave a median 0.7 of the measured value, and 0.4 to 1.0 for eight in ten. It told them apart no better than one constant does. Hydrogenated silicon came out at a third of the measured value, and a bulk diamond-like carbon at under a tenth. Three carbon films read 0.8 to 1.5 at room temperature, and 0.4 to 0.9 at 100 K.", "cautions": ["Some of these results are doubtful; see the notes after them."], "at_300_k_w_per_m_k": 1.46, "along_x_y_and_z_at_300_k_w_per_m_k": [1.28, 1.59, 1.52], "by_temperature_w_per_m_k": {"100 K": 0.435, "150 K": 0.754, "200 K": 1.04, "250 K": 1.27, "300 K": 1.46, "400 K": 1.74, "500 K": 1.91, "600 K": 2.03}, "notes_on_the_results": {"cautions": ["In this cell, halving or doubling the Gaussian changes the value at 100 K by 26%."]}}, "notes_on_the_results": {"remarks": ["3 of the 6 melts ended with crystallites or stacked layers, and are left out."]}, "run_times": ["r²SCAN+rVV10 relaxation, perturbation theory and Allen–Feldman sums in our DFT code (108 atoms): 272 s on 16 vCPUs (AMD EPYC)."]}